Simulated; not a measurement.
{"formula": "Nb2RuPt6", "space_group": "C2/m", "property": "relaxed structure and formation energy", "method": {"name": "r²SCAN", "program": "our DFT code", "known_error": "On alloys and other crystals with few anions or none in our tests, it missed measured formation enthalpies by 0.05 eV per atom and volumes by 1.5% on average. Its competing phases and elements may have used any of our builds. Put on one zero, their energies agreed within 0.13 meV per atom in nine of ten, but about one magnetic run in fifty ended in another state."}, "notes": ["A learned potential took the relaxation's first steps, and DFT finished it. No distortion of lower symmetry was looked for, except any that an order of spins or orbitals brings, so the crystal may be unstable against one.", "The values with spin–orbit coupling rest on a further run, with no atom moved. All the others leave it out. In our tests on six compounds, our DFT code and VASP differed by 0.01 eV per atom on average in the coupling's effect on the formation energy.", "The hull is built from a list of measured and predicted phases of these elements, in the same method. Most of those were relaxed by a learned potential and then loosely by DFT, which in a few left the potential's cell as it was.", "In our tests the cohesive energies of 22 transition metals missed by 0.4 eV per atom on average, and a compound carries its elements' errors in proportion.", "The states at the Fermi level are averaged over about 0.1 eV.", "A label such as Pt1 counts that element's sites, in the structure's order.", "The formation energy is relative to bcc Nb, hcp Ru and fcc Pt.", "Our list of phases has no other structure of this formula, so none was compared."], "structure": {"cell": {"a": 12.036, "b": 3.893, "c": 6.278, "beta": 108.85}, "sites": [["Nb", "4i", 0.4422, 0, 0.6826], ["Ru", "2a", 0, 0, 0], ["Pt", "4i", 0.103, 0, 0.6669], ["Pt", "4i", 0.2182, 0, 0.3374], ["Pt", "4i", 0.3358, 0, 0.9934]], "relaxed_in": "r²SCAN", "before_relaxation": {"source": "a calculated one from the Alexandria database", "space_group": "C2/m", "cell": {"a": 12.116, "b": 3.933, "c": 6.317, "beta": 108.83}, "sites": [["Nb", "4i", 0.4422, 0, 0.6815], ["Ru", "2a", 0, 0, 0], ["Pt", "4i", 0.1034, 0, 0.6668], ["Pt", "4i", 0.2181, 0, 0.337], ["Pt", "4i", 0.3358, 0, 0.9939]]}}, "values": {"formation_energy_eV_per_atom": -0.572, "energy_above_hull_meV_per_atom": 71, "cohesive_energy_eV_per_atom": 6.49, "band_gap_eV": 0.0, "states_at_fermi_level_per_eV_per_atom": 0.57, "unenhanced_sommerfeld_coefficient_mJ_per_K2_per_mol_of_atoms": 1.33, "density_g_per_cm3": 17.38, "volume_Å3_per_atom": 15.47, "magnetic_order": "none", "formation_energy_with_spin_orbit_eV_per_atom": -0.557, "band_gap_with_spin_orbit_eV": 0.0, "states_at_fermi_level_with_spin_orbit_per_eV_per_atom": 0.56, "dimensions_of_bonding": 3, "is_polar": false, "nearest_neighbours_Å": {"Nb–Pt": 2.66, "Pt–Pt": 2.68, "Nb–Ru": 2.71}, "neighbours": {"Nb": "9 Pt at 2.66 to 2.86 Å, 2 Ru at 2.71 Å and 1 Nb at 3.04 Å [cuboctahedron]", "Ru": "4 Nb at 2.71 Å and 8 Pt (2 at 2.75, 4 at 2.76 and 2 at 2.79 Å) [cuboctahedron]", "Pt1": "7 Pt at 2.68 to 2.91 Å, 1 Ru at 2.75 Å and 4 Nb (2 at 2.77 and 2 at 2.85 Å) [cuboctahedron]", "Pt2": "3 Nb (2 at 2.72 and 1 at 2.86 Å), 8 Pt at 2.74 to 2.94 Å and 1 Ru at 2.79 Å [cuboctahedron]", "Pt3": "2 Nb at 2.66 and 2.79 Å, 2 Ru at 2.76 Å and 8 Pt at 2.77 to 2.94 Å [cuboctahedron]"}, "shortest_distances_of_other_pairs_Å": {"Ru–Ru": 3.89}, "lowest_mixture_of_other_formulas": [{"formula": "NbPt3", "space_group": "Pmmn", "share_of_atoms": 0.889, "formation_energy_eV_per_atom": -0.724, "structure_is_from": "the Materials Project"}, {"formula": "Ru", "share_of_atoms": 0.111}], "energy_above_that_mixture_meV_per_atom": 71}, "notes_on_the_results": {"notes": ["No lower state came from starting with parallel or opposed spins."]}, "run_times": {"relaxation_and_ground_state": ["The learned potential PET-MAD, first guess at the structure, which DFT may not use (9 atoms): 12 s on 4 vCPUs (AMD EPYC).", "Our DFT code, r²SCAN single point, 9 runs (9 atoms): from 12 s (225 k-points, light settings) to 27 s (225 k-points, spin-polarised, light settings) on 4 vCPUs (Intel Xeon), summing to 2.7 min.", "Our DFT code, r²SCAN single point, 5 runs: from 6 s (9 atoms, 640 k-points) to 23 s (18 atoms, 144 k-points, spin-polarised, light settings) on 16 vCPUs (AMD EPYC), summing to 67 s.", "Our DFT code, r²SCAN relaxation, 2 runs (9 atoms): 7 s (270 k-points, 5 steps) and 16 s (640 k-points, 3 steps) on 16 vCPUs.", "Our DFT code, r²SCAN single point with band energies (9 atoms, 360 k-points, bands at 463 k-points): 24 s on 16 vCPUs (Intel Xeon).", "Our DFT code, r²SCAN single point with density of states (9 atoms, 128 k-points, 1,024-point k-mesh for the density of states): 7 s on 16 vCPUs (AMD EPYC).", "Our DFT code, r²SCAN+SOC single point with density of states (9 atoms, 128 k-points, 1,024-point k-mesh for the density of states): 23 s on 16 vCPUs (AMD EPYC).", "Together these used 50 vCPU-minutes."]}}